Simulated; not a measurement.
{"formula": "PuHBrCl", "space_group": "R3m", "property": "relaxed structure and formation energy", "method": {"name": "r²SCAN+rVV10", "program": "dft", "known_error": "On compounds of Pa to Cm in our tests, with or without rVV10, it missed over 50 measured formation enthalpies by 0.07 to 0.08 eV per atom and 147 volumes by 2.2% on average."}, "notes": ["A learned potential took the relaxation's first steps, and DFT finished it. No distortion of lower symmetry was looked for, except any that an order of spins or orbitals brings, so the crystal may be unstable against one.", "The values with spin–orbit coupling rest on a further run, with no atom moved and the spins started along c. All the others leave it out. With Pa to Cm we haven't tested the coupling's effect on the formation energy against measurement, and it can differ much between functionals and between programs.", "The hull is built from a list of measured and predicted phases of these elements, in the same method. Most of those were relaxed by a learned potential and then loosely by DFT, which in a few left the potential's cell as it was.", "In our tests the cohesive energies of Th to Cm missed by up to 1 eV per atom.", "The density takes Pu's mass number as 244.", "The formation energy leaves out zero-point energy, which matters with so much hydrogen.", "Our list of phases has no other structure of this formula, so none was compared.", "A partly filled 5f shell has several states in r²SCAN, and a calculation can end in one that is up to 0.1 eV per atom above the lowest, with another gap and another ranking of the magnetic orders.", "The moments on plutonium are the spins alone, without the orbital moment, which opposes the spin and is usually as large or larger. The real moments on plutonium, and their order, may be quite different, or they may vanish. With five 5f electrons plutonium's real moment is about 1 μB at most, and with six it is zero, so a larger spin here doesn't mean a larger real moment.", "Plutonium has no stable isotope, so this crystal is radioactive.", "Its gap is called direct or indirect in the zone of the magnetic cell, which is 4 times as large as the crystal's primitive cell and folds its bands. r²SCAN puts the filled 5f levels of plutonium too high and the empty ones too low, so the real gap may be much wider than r²SCAN's, as it was by 1.5 to 2 eV in our tests of three dioxides.", "With spin–orbit coupling a gap in r²SCAN+rVV10 is usually too narrow, so it needn't be nearer the real one than the gap without.", "r²SCAN+rVV10 can choose the wrong magnetic order, or give one to a crystal that really has none."], "structure": {"cell": {"a": 3.905, "c": 20.145}, "sites": [["Pu", "3a", 0, 0, 0], ["H", "3a", 0, 0, 0.3356], ["Br", "3a", 0, 0, 0.7641], ["Cl", "3a", 0, 0, 0.5805]], "relaxed_in": "r²SCAN+rVV10", "before_relaxation": {"source": "a calculated one from the Alexandria database", "space_group": "R3m", "cell": {"a": 3.887, "c": 21.715}, "sites": [["Pu", "3a", 0, 0, 0], ["H", "3a", 0, 0, 0.335], ["Br", "3a", 0, 0, 0.757], ["Cl", "3a", 0, 0, 0.5864]]}}, "values": {"formation_energy_eV_per_atom": -1.719, "energy_above_hull_meV_per_atom": 0, "cohesive_energy_eV_per_atom": 3.93, "band_gap_eV": 0.63, "gap_is_direct": true, "least_direct_gap_eV": 0.63, "density_g_per_cm3": 6.75, "volume_Å3_per_atom": 22.17, "magnetic_order": "antiferromagnetic", "kind_of_order_is_decided_in_this_method": true, "net_moment_μB_per_formula_unit": 0.0, "formation_energy_with_spin_orbit_eV_per_atom": -1.7, "band_gap_with_spin_orbit_eV": 0.49, "dimensions_of_bonding": 2, "is_polar": true, "nearest_neighbours_Å": {"Pu–H": 2.26, "Pu–Cl": 2.85, "H–Br": 2.96}, "neighbours": {"Pu": "3 H at 2.26 Å, 3 Cl at 2.85 Å and 3 Br at 2.99 Å", "H": "3 Pu at 2.26 Å", "Br": "3 H at 2.96 Å and 3 Pu at 2.99 Å", "Cl": "3 Pu at 2.85 Å"}, "shortest_distances_of_other_pairs_Å": {"Pu–Pu": 3.91}, "lowest_mixture_of_other_formulas": [{"formula": "PuHBr2", "space_group": "R3m", "share_of_atoms": 0.5, "formation_energy_eV_per_atom": -1.549, "structure_is_from": "Alexandria"}, {"formula": "PuHCl2", "space_group": "R3m", "share_of_atoms": 0.5, "formation_energy_eV_per_atom": -1.886, "structure_is_from": "Alexandria"}], "energy_above_that_mixture_meV_per_atom": -2}, "notes_on_the_results": {"notes": ["Through its 3 H, 3 Br and 3 Cl, Pu shares faces with 6 Pu.", "The strongest bonds, judged by their lengths, form layers, and the shortest contact between those is Br–Cl at 3.76 Å.", "The formation energy is relative to distorted δ-Pu (not its usual form, antiferromagnetic in r²SCAN+rVV10, unlike the real metal), H₂ molecules, solid Br₂ and Cl₂ molecules.", "In its magnetic order, a distortion shifts atoms by up to 0.02 Å, which is averaged out in the structure that is given. Before that averaging, Pu has 3 H (1 at 2.24, 1 at 2.26 and 1 at 2.27 Å).", "Spin–orbit coupling changes the gap by at most a third, and on average narrows the direct gaps by under a third of the least one, so the bands are taken not to be inverted by it."]}, "run_times": {"relaxation_and_ground_state": ["The learned potential PET-OMat, first guess at the structure, which DFT may not use (4 atoms): 18 s on 4 vCPUs (Intel Xeon).", "r²SCAN+rVV10 single point, 16 runs (spin-polarised): from 12 s (4 atoms, 196 k-points, light settings) to 3.6 min (4 atoms, 500 k-points) on 4 vCPUs, summing to 15 min.", "r²SCAN+rVV10 single point, 4 runs (spin-polarised, light settings): from 12 s (8 atoms, 128 k-points) to 60 s (16 atoms, 64 k-points) on 16 vCPUs, summing to 2.4 min.", "r²SCAN+rVV10 relaxation, 9 runs (spin-polarised): from 23 s (4 atoms, 500 k-points, 2 steps) to 8.2 min (16 atoms, 48 k-points, 9 steps) on 16 vCPUs, summing to 36 min.", "r²SCAN+rVV10 relaxation, with its SCF unconverged, 2 runs (8 atoms, spin-polarised): 1.9 min (120 k-points) and 3.5 min (240 k-points, 2 steps) on 16 vCPUs (Intel Xeon).", "r²SCAN+rVV10 single point with band energies, 3 runs (16 atoms, spin-polarised): from 1.8 min (120 k-points, bands at 20 k-points) to 2.9 min (120 k-points, bands at 127 k-points) on 16 vCPUs, summing to 7.6 min.", "r²SCAN+rVV10+SOC single point with band energies, 2 runs (16 atoms, 36 k-points): 8.2 min (bands at 13 k-points) and 26 min (with a search for the band edges over many further k-points) on 16 vCPUs.", "Together these used 24 vCPU-hours."]}}